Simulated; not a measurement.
{"formula": "ZrCuGa", "space_group": "P6_3/mmc", "property": "surface energy and work function", "of": {"face": "(0 0 0 1)", "termination": "half a plane of Zr, with CuGa at 1.61 Å beneath it as cut"}, "method": {"name": "r²SCAN on a slab", "program": "dft", "known_error": "In our r²SCAN tests, work functions were 0.2 eV too low on average and up to 0.7 (37 faces of 16 crystals), and five elements' mean surface energies within 21% of measurement; compounds' are untested."}, "notes": ["The surface stress is rough: in our test on one face of a metal, it went from 0.8 to 1.9 N/m with the mesh and the thickness.", "The cut leaves half of one plane on each side, and a face that ends in a whole plane can have very different values.", "The cut breaks 19.6 Zr–Cu (2.91 Å), 19.6 Zr–Ga (2.91 Å) and 6.5 Zr–Zr (3.23 Å) bonds per nm², for the two new faces together.", "The slab is bare and stoichiometric. A learned potential (PET-OMat) chose its cut and starting positions, from which r²SCAN relaxed it, with its middle held. A reconstruction may have been missed, and no other thickness was tried.", "The remaining notes are on the crystal's structure and ground state.", "A real form can lie above another if it is made at high pressure or temperature. DFT can also misrank two forms, as r²SCAN puts rutile above anatase, and hcp Co above bcc."], "values": {"surface_energy_J_per_m2": 1.88, "work_function_eV": 2.88, "tensile_surface_stress_averaged_over_directions_N_per_m": -0.5, "outer_atoms_move_out_from_slab_middle_A": {"Zr": -0.34}}, "structure": {"cell": {"a": 4.2, "c": 6.464}, "sites": [["Zr", "2a", 0, 0, 0], ["Cu", "2c", "1/3", "2/3", 0.25], ["Ga", "2d", "1/3", "2/3", 0.75]], "relaxed_in": "r²SCAN", "starting_structure": "a calculated one from the Materials Project", "slab": {"atoms": 24, "thickness_A": 12.9, "surface_cell": {"a": 4.2, "b": 7.27, "gamma": 90.0}}}, "ground_state": {"method": "r²SCAN", "program": "dft", "energy_above_hull_meV_per_atom": 25, "magnetic_order": "none"}, "notes_on_the_results": {"notes": ["Another cut of this face gives 1.85 J/m², as the mean of its two sides.", "The remaining notes are on the crystal's structure and ground state.", "The crystal lies 25 meV per atom above another structure of this formula, one built by analogy with a form of ZrAuGa, in space group P-6m2."]}, "run_times": {"this_property": ["The learned potential PET-OMat, first guess at the structure, which DFT may not use (6 atoms): 7 s on 4 vCPUs (Intel Xeon).", "The learned potential PET-OMat, screening and relaxations of candidate slabs, 3 runs (at most 112 atoms): from 32 s (1 face) to 4.3 min (13 faces) on 16 vCPUs (AMD EPYC), summing to 6.0 min.", "r²SCAN relaxation in a fixed cell (30 atoms, 36 k-points, cell with vacuum, 6 steps): 5 s on one H100 GPU.", "r²SCAN relaxation in a fixed cell (12 atoms, 81 k-points, cell with vacuum, 8 steps): 31 s on 4 vCPUs (AMD EPYC 9R45).", "r²SCAN single point, 4 runs: from 8 s (6 atoms, 1,859 k-points) to 68 s (30 atoms, 78 k-points, cell with vacuum) on 4 vCPUs, summing to 2.4 min.", "r²SCAN relaxation in a fixed cell (24 atoms, 45 k-points, cell with vacuum, 5 steps): 4 s on one H100 GPU.", "r²SCAN relaxation in a fixed cell (24 atoms, 54 k-points, cell with vacuum, 5 steps): 2.5 min on 4 vCPUs (Intel Xeon Platinum 8375C).", "r²SCAN single point (24 atoms, 104 k-points, cell with vacuum): 35 s on 16 vCPUs (Intel Xeon 6975P-C).", "r²SCAN single point, 3 runs: from 53 s (6 atoms, 2,106 k-points) to 3.2 min (24 atoms, 117 k-points, cell with vacuum) on 4 vCPUs (Intel Xeon), summing to 5.3 min.", "Together these used 2.5 vCPU-hours and 9 s of an H100.", "These runs were for 4 cuts of its faces together."]}}